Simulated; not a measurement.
{"formula": "FeTi5(PO4)6", "space_group": "P1", "property": "relaxed structure and formation energy", "method": {"name": "r²SCAN+U (U = 2.5 eV on Fe and 1.4 eV on Ti)", "program": "dft", "known_error": "On oxides and halides with a U in our tests, it missed measured formation enthalpies by 0.03 eV per atom and volumes by 1% on average. Its competing phases and elements may have used any of our builds. Put on one zero, their energies agreed within 0.13 meV per atom in nine of ten, but about one magnetic run in fifty ended in another state."}, "notes": ["A learned potential took the relaxation's first steps, and DFT finished it. No distortion of lower symmetry was looked for, except any that an order of spins or orbitals brings, so the crystal may be unstable against one.", "The hull is built from a list of measured and predicted phases of these elements, in the same method. Most of those were relaxed by a learned potential and then loosely by DFT, which in a few left the potential's cell as it was.", "The energies of the metals with a U, and of O₂, F₂ and Cl₂, each have a shift that is fitted to measured formation enthalpies.", "A label such as Ti1 counts that element's sites, in the structure's order.", "The formation energy is relative to Fe's fitted energy, Ti's fitted energy, black P (measured enthalpies usually start from red P or else from white P, which lies higher) and O₂'s fitted energy.", "Its gap is called direct or indirect in the zone of the magnetic cell, which is twice as large as the crystal's primitive cell and folds its bands.", "In our tests on oxides, the gap in r²SCAN with a U missed measured ones by 0.5 eV on average, and was about as often too wide as too narrow.", "r²SCAN+U can choose the wrong magnetic order, or give one to a crystal that really has none.", "With a U, an order of the d orbitals can distort a crystal far more than it really does."], "caution": "Some of these results are doubtful; see the notes after them.", "structure": {"cell": {"a": 8.395, "b": 8.453, "c": 8.456, "alpha": 61.64, "beta": 61.94, "gamma": 62.02}, "sites": [["Fe", "1a", 0, 0, 0], ["Ti", "1a", 0.142, 0.1471, 0.1423], ["Ti", "1a", 0.2863, 0.2923, 0.286], ["Ti", "1a", 0.4997, 0.5022, 0.4996], ["Ti", "1a", 0.6452, 0.6496, 0.644], ["Ti", "1a", 0.79, 0.7949, 0.7888], ["P", "1a", 0.0995, 0.6917, 0.3959], ["P", "1a", 0.1944, 0.6043, 0.8933], ["P", "1a", 0.3955, 0.1023, 0.6894], ["P", "1a", 0.5987, 0.8987, 0.191], ["P", "1a", 0.69, 0.4014, 0.1001], ["P", "1a", 0.895, 0.1972, 0.5988], ["O", "1a", 0.032, 0.6619, 0.8203], ["O", "1a", 0.049, 0.2025, 0.4003], ["O", "1a", 0.1039, 0.8852, 0.2426], ["O", "1a", 0.1298, 0.5394, 0.3291], ["O", "1a", 0.1744, 0.7504, 0.9582], ["O", "1a", 0.1951, 0.407, 0.049], ["O", "1a", 0.2444, 0.0998, 0.8847], ["O", "1a", 0.2554, 0.6276, 0.4796], ["O", "1a", 0.3287, 0.1349, 0.5354], ["O", "1a", 0.3921, 0.5738, 0.7357], ["O", "1a", 0.3993, 0.0534, 0.193], ["O", "1a", 0.4767, 0.2592, 0.6283], ["O", "1a", 0.539, 0.3309, 0.1306], ["O", "1a", 0.5529, 0.9057, 0.7124], ["O", "1a", 0.5681, 0.7408, 0.3872], ["O", "1a", 0.6258, 0.4817, 0.2567], ["O", "1a", 0.6557, 0.8284, 0.0285], ["O", "1a", 0.7149, 0.5572, 0.9032], ["O", "1a", 0.7375, 0.3943, 0.5686], ["O", "1a", 0.7456, 0.9657, 0.1699], ["O", "1a", 0.8225, 0.0357, 0.6529], ["O", "1a", 0.887, 0.2509, 0.1031], ["O", "1a", 0.9014, 0.7162, 0.5519], ["O", "1a", 0.9604, 0.173, 0.7473]], "relaxed_in": "r²SCAN+U (U = 2.5 eV on Fe and 1.4 eV on Ti)", "before_relaxation": {"source": "a calculated one from the Alexandria database", "space_group": "R3", "cell": {"a": 8.746, "c": 20.352}, "sites": [["Fe", "3a", 0, 0, 0], ["Ti", "3a", 0, 0, 0.1423], ["Ti", "3a", 0, 0, 0.2839], ["Ti", "3a", 0, 0, 0.4994], ["Ti", "3a", 0, 0, 0.6428], ["Ti", "3a", 0, 0, 0.7875], ["P", "9b", 0.0024, 0.7087, 0.3933], ["P", "9b", 0.038, 0.3711, 0.5616], ["O", "9b", 0.0071, 0.1776, 0.5671], ["O", "9b", 0.0075, 0.2134, 0.9584], ["O", "9b", 0.0206, 0.8275, 0.0747], ["O", "9b", 0.0266, 0.826, 0.4531], ["O", "9b", 0.143, 0.6732, 0.9977], ["O", "9b", 0.1479, 0.4712, 0.5007], ["O", "9b", 0.1655, 0.4839, 0.8815], ["O", "9b", 0.167, 0.6834, 0.3835]]}}, "values": {"formation_energy_eV_per_atom": -2.733, "energy_above_hull_meV_per_atom": 54, "band_gap_eV": 0.86, "gap_is_direct": true, "least_direct_gap_eV": 0.86, "density_g_per_cm3": 3.25, "volume_Å3_per_atom": 12.28, "magnetic_order": "antiferromagnetic", "kind_of_order_is_decided_in_this_method": true, "net_moment_μB_per_formula_unit": 0.0, "dimensions_of_bonding": 3, "is_polar": true, "nearest_neighbours_Å": {"P–O": 1.49, "Ti–O": 1.86, "Fe–O": 2.0}, "neighbours": {"Fe": "6 O at 2.00 to 2.29 Å [FeO₆ octahedron, uneven bonds, angles 75 to 107°]", "Ti1": "6 O at 2.02 to 2.15 Å [TiO₆ octahedron, angles 76 to 102°]", "Ti2": "6 O at 1.98 to 2.15 Å [TiO₆ octahedron, angles 77 to 101°]", "Ti3 and Ti5": "6 O at 1.86 to 2.06 Å [TiO₆ octahedron, angles 80 to 97°]", "Ti4": "6 O at 2.17 to 2.23 Å", "P1, P2, P3, P4, P5 and P6": "4 O at 1.49 to 1.57 Å", "O1, O4, O8, O9, O12, O13, O16, O17 and O21": "1 P at 1.51 to 1.54 Å and 1 Ti at 1.86 to 1.99 Å (P–O–Ti 148 to 158°)", "O2, O6, O10, O11, O14, O15, O18, O19 and O23": "1 P at 1.55 to 1.57 Å and 2 Ti at 2.01 to 2.23 Å", "O3, O7 and O22": "1 P at 1.53 to 1.55 Å, 1 Ti at 2.02 to 2.09 Å and 1 Fe at 2.20 to 2.29 Å", "O5, O20 and O24": "1 P at 1.49 Å and 1 Fe at 2.00 to 2.01 Å (P–O–Fe 142 to 144°)"}, "shortest_distances_of_other_pairs_Å": {"Fe–Ti": 2.93, "Ti–Ti": 2.94}, "lowest_mixture_of_other_formulas": [{"formula": "TiPO4", "space_group": "Cmcm", "share_of_atoms": 0.667, "formation_energy_eV_per_atom": -2.883, "structure_is_from": "the Materials Project"}, {"formula": "FeTi4(PO4)6", "space_group": "R-3", "share_of_atoms": 0.243, "formation_energy_eV_per_atom": -2.76, "structure_is_from": "the Materials Project"}, {"formula": "Fe3(PO4)2", "space_group": "P2_1/c", "share_of_atoms": 0.09, "formation_energy_eV_per_atom": -2.156, "structure_is_from": "the Materials Project"}], "energy_above_that_mixture_meV_per_atom": 54}, "notes_on_the_results": {"notes": ["The crystal's structure is within 0.1 Å of space group R3.", "The crystal's relaxation began in space group R3 with 36 atoms in the primitive cell, and didn't keep that symmetry.", "Through its 6 O, Fe shares a face with 1 Ti, and corners with 6 P. Through its 6 O, Ti1 shares faces with 1 Fe and 1 Ti, and corners with 6 P. Through their 6 O, Ti2, Ti3 and Ti5 each share a face with 1 Ti, and corners with 6 P. Through its 6 O, Ti4 shares faces with 2 Ti, and corners with 6 P. Through its 4 O, each P shares corners with 1 Fe and 5 Ti.", "No other structure of this formula was found to lie lower.", "Occupations of the d shells' natural orbitals, out of 1 for each spin, with U = 2.5 eV on Fe and 1.4 eV on Ti: Fe, majority 1.00 × 2, 0.99 × 3 and minority 0.96, 0.10, 0.09, 0.03 × 2; Ti1, majority 0.98, 0.20, 0.17, 0.10 × 2 and minority 0.18, 0.17, 0.10, 0.08, 0.06; Ti2, majority 0.95, 0.20 × 2, 0.11, 0.10 and minority 0.19 × 2, 0.09 × 2, 0.06; Ti3, majority 0.27 × 2, 0.20, 0.17 × 2 and minority 0.27 × 2, 0.17 × 2, 0.16. Other sites are left out.", "The electrons with a U may settle in several states, and this is the lowest that a search found in this cell. The orbitals with a U have less symmetry than the starting structure, and the atoms were free to follow."]}, "run_times": {"relaxation_and_ground_state": ["The learned potential PET-OMat, first guess at the structure, which DFT may not use (36 atoms): 14 s on 4 vCPUs (AMD EPYC).", "r²SCAN+U single point, 3 runs (36 atoms, 3×3×3 k-mesh, spin-polarised): 81 s to 6.5 min each on 16 vCPUs (AMD EPYC), summing to 12 min.", "r²SCAN+U search for the lowest filling of the orbitals, 2 runs (36 atoms, spin-polarised, light settings): 17 min (8 k-points) and 18 min (9 k-points) on 4 vCPUs (AMD EPYC).", "r²SCAN+U search for the lowest filling of the orbitals (72 atoms, 4 k-points, spin-polarised, light settings): 5.4 min on 16 vCPUs (AMD EPYC).", "r²SCAN+U single point, 45 runs: from 25 s (36 atoms, 48 k-points, light settings) to 4.7 min (36 atoms, 192 k-points, spin-polarised) on 16 vCPUs (AMD EPYC), summing to 80 min.", "r²SCAN+U relaxation, 7 runs (spin-polarised): from 3.4 min (36 atoms, 108 k-points, 2 steps) to 9.1 min (72 atoms, 24 k-points, 14 steps) on 16 vCPUs (AMD EPYC), summing to 42 min.", "r²SCAN+U single point with band energies, 2 runs (72 atoms, 60 k-points, spin-polarised): 5.6 min (bands at 59 k-points) and 7.0 min (bands at 107 k-points) on 16 vCPUs (AMD EPYC).", "Together these used 43 vCPU-hours."]}}